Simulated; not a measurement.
{"formula": "Tl2HfSe3", "space_group": "P2_1/m", "property": "point defect", "of": {"defect": "N on Se's site", "site": ["Se", "2e", 0.6913, 0.25, 0.0139]}, "method": {"name": "HSE06 supercell at one k-point, with the atoms held where r²SCAN+rVV10 left them after a search in PBEsol, and corrected for its size", "program": "VASP 6.6.1, with our DFT code for the band gap and the permittivities, and pydefect 0.10.1 for the correction"}, "notes": ["Only the nearest neighbours are listed, so longer bonds may be left out.", "A shallow level's depth isn't the hybrid's own, since the model takes its mass and permittivity from the study in r²SCAN.", "The remaining notes are on the crystal's structure and ground state.", "Without spin–orbit coupling, a narrow gap in r²SCAN+rVV10 of a compound of Sb, Te, Hg or Tl can be too wide as well as too narrow.", "With spin–orbit coupling a gap in r²SCAN+rVV10 is usually too narrow, so it needn't be nearer the real one than the gap without."], "caution": "Some of these results are doubtful; see the notes after them.", "values": {"host_band_gap_eV": 1.02, "stable_charges": [0, -1], "transition_levels": [{"charges": "0/-1", "above_valence_band_eV": 0.0, "below_conduction_band_eV": 1.02, "kind": "shallow acceptor"}]}, "structure": {"cell": {"a": 8.146, "b": 3.882, "c": 10.623, "beta": 97.39}, "sites": [["Tl", "2e", 0.0639, 0.25, 0.1587], ["Tl", "2e", 0.7504, 0.25, 0.5038], ["Hf", "2e", 0.4101, 0.25, 0.8345], ["Se", "2e", 0.1307, 0.25, 0.69], ["Se", "2e", 0.4526, 0.25, 0.2891], ["Se", "2e", 0.6913, 0.25, 0.0139]], "relaxed_in": "r²SCAN+rVV10", "starting_structure": "a measured one from the Crystallography Open Database"}, "ground_state": {"method": "r²SCAN+rVV10", "program": "our DFT code", "energy_above_hull_meV_per_atom": 0, "magnetic_order": "none"}, "notes_on_the_results": {"notes": ["Charges from +1 to −1 were calculated, in a supercell of 48 atoms whose images lie 11.3 Å apart. There, at one mean-value k-point, away from Γ, VASP relaxed twelve defect structures with PBEsol, and then, with r²SCAN+rVV10, the best at each charge that the defect held. A relaxation stops, often at its first step in the second functional, once it is predicted to gain under 4 meV more in the first or 8 meV in the second, and that gain is counted. One that runs out of steps may have up to 50 meV left. The size correction (after Kumagai and Oba) uses a static permittivity of 21 to 29 by axis. Of three sites it is on the one that is lowest at a charge of −1, by 0.55 and 1.32 eV in PBEsol. Its other charges were started only there, and on another site its levels may differ.", "VASP then ran HSE06 on two of the defect's structures and on the perfect cell, with the atoms held. Those are the states that were stable in r²SCAN or might become so, and the hybrid hasn't tested any other charge. The valence-band top is the perfect cell's highest level, moved by r²SCAN's step from its k-point to the true top, and the gap of 1.0 eV is HSE06's by our DFT code. These values leave out spin–orbit coupling, which narrows the ground state's gap by 0.13 eV.", "As the Fermi level rises through the gap, the defect's charge goes from 0 to −1. (0/−1) is shallow: no deeper state of its hole was found, and a hydrogen-like model with a calculated band mass of 0.32 free-electron masses binds it by under 0.01 eV. No positive state was found to be stable in the gap.", "Counting from the valence-band top, the study from r²SCAN+rVV10's energies, in the same gap, has (0/−1) shallow, under 0.01 eV from the valence-band top by a hydrogen-like model.", "At a charge of −1, it has 3 Hf at 2.06 to 2.11 Å, where Se had 3 Hf at 2.72 to 2.78 Å and 1 Tl at 3.22 Å (of which 1 Tl is now 3.56 Å away), and lies 0.7 Å off the site.", "In HSE06 some of the charge is in a band at a charge of 0, so that state is left out.", "These further numbers aren't settled. A state at a charge of 0 isn't counted, since some of the charge is in a band. If it is counted, then by HSE06's own states, at 0 and −1, (0/−1) lies 0.21 eV inside the valence band. The energy of so spread a hole depends on the cell. At its one k-point, the perfect crystal's highest filled level lies 0.33 eV below the valence-band top, and the hole gains up to 0.10 eV by exchange with itself."], "on_the_method": {"known_error": "Only two deep acceptors' levels were checked, which were 0.06 and 0.13 eV deeper than measured."}}, "run_times": {"this_property": ["Our DFT code, r²SCAN single point, 2 runs (12 atoms): 16 s (30 k-points) and 35 s (120 k-points) on 4 vCPUs (AMD EPYC).", "Our DFT code, r²SCAN single point with band energies (12 atoms, 72 k-points, bands at 137 k-points): 18 s on 16 vCPUs (AMD EPYC).", "Our DFT code, r²SCAN single point with band energies (12 atoms, 72 k-points, bands at 28 k-points): 30 s on 4 vCPUs (AMD EPYC).", "Our DFT code, HSE06 single point with band energies (12 atoms, 48 k-points, bands at 1 k-point): 3.3 min on 16 vCPUs (AMD EPYC).", "Our DFT code, r²SCAN single point with band energies (12 atoms, 70 k-points, bands at 4 k-points): 19 s on 4 vCPUs (AMD EPYC).", "Our DFT code, r²SCAN DFPT Γ-point phonons, permittivity and Born charges with their ground state (12 atoms, 72 k-points, 270-point k-mesh for the density and further k-points of its own for the field's response): 11 s on one H100 GPU.", "pydefect, finite-size charge corrections, 12 runs: 1 to 2 s each on 4 vCPUs (AMD EPYC), summing to 22 s.", "Its runs, timed or not, include those on the perfect crystal, and the semilocal search for the defect's structures."]}}